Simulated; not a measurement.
{"formula": "SrAu3Zn", "space_group": "I4mm", "property": "Bader charges", "method": {"name": "r²SCAN, with Bader's analysis of the density", "program": "our DFT code", "known_error": "In our tests on over 100 crystals, our DFT code's and VASP's mean charges of an element differed by 0.01 e in the median, and by about 0.3 e at most, in perchlorates, where our DFT code's match a calculation with all the electrons."}, "notes": ["A Bader charge is not an oxidation state: in a salt it's usually smaller, and in an alloy it also counts how the atoms share the space.", "Our own script averages the atoms' charges, and gives any maximum of the density on a bond between two like atoms of a non-metal or metalloid to those atoms.", "Electrons between the atoms, as in an electride, count as an atom's unless the density has a maximum there.", "The values leave out spin–orbit coupling."], "structure": {"cell": {"a": 4.623, "c": 10.344}, "sites": [["Sr", "2a", 0, 0, 0], ["Au", "2a", 0, 0, 0.3986], ["Au", "4b", 0, 0.5, 0.2435], ["Zn", "2a", 0, 0, 0.6371]], "relaxed_in": "r²SCAN", "starting_structure": "a calculated one from the Alexandria database"}, "values": {"mean_charges_e": {"Sr": 1.5, "Au": -0.64, "Zn": 0.41}, "mean_basin_volumes_Å3": {"Sr": 19.2, "Au": 25.8, "Zn": 14.1}}, "ground_state": {"method": "r²SCAN", "program": "our DFT code", "energy_above_hull_meV_per_atom": 56, "magnetic_order": "none"}, "run_times": {"this_property": ["Our DFT code, r²SCAN single point with Bader charges (5 atoms, 864 k-points): 28 s on 4 vCPUs (AMD EPYC)."]}}